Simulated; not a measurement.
{"formula": "Rb4BaU3O12", "space_group": "Im-3m", "property": "band gap", "method": {"name": "HSE06, without phonons or spin–orbit coupling, but for the values that name the coupling", "program": "dft", "known_error": "In our three tests on gaps that end in an empty f level, HSE06 without spin–orbit coupling lay 0 to 1.1 eV above the measured optical gap."}, "notes": ["The change that spin–orbit coupling makes to the gap is from HSE06 made self-consistent with it."], "values": {"band_gap_eV": 3.84, "gap_type": "direct", "valence_top_at": "Γ", "conduction_bottom_at": "Γ", "least_direct_gap_eV": 3.84, "band_gap_with_spin_orbit_eV": 3.1, "least_direct_gap_with_spin_orbit_eV": 3.1}, "structure": {"cell": {"a": 8.884}, "sites": [["Rb", "8c", 0.25, 0.25, 0.25], ["Ba", "2a", 0, 0, 0], ["U", "6b", 0, 0.5, 0.5], ["O", "12d", 0.25, 0, 0.5], ["O", "12e", 0.2854, 0, 0]], "relaxed_in": "r²SCAN", "starting_structure": "a calculated one from the Alexandria database"}, "ground_state": {"method": "r²SCAN", "program": "dft", "energy_above_hull_meV_per_atom": 20, "band_gap_eV": 2.2, "band_gap_with_spin_orbit_eV": 1.64, "magnetic_order": "none"}, "run_times": {"this_property": ["HSE06 single point with band energies, 2 runs (20 atoms, 3×3×3 k-mesh): 24 s (bands at 1 k-point) and 34 s (bands at 3 k-points) on 16 vCPUs (AMD EPYC).", "HSE06+SOC single point with band energies (20 atoms, 3×3×3 k-mesh, bands at 1 k-point): 2.2 min on 32 vCPUs (AMD EPYC).", "Together these used 85 vCPU-minutes."]}}